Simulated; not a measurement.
{"material": "amorphous SiO₂/largely crystalline HfO₂ with an oxide layer of Po", "family": "dipole layers between amorphous silica and largely crystalline hafnia", "design": {"dopant": "Po", "codopant": null, "share": 50}, "added_cations_1e14_per_cm2": {"Po": 7.26}, "method": "Learned potentials made this structure. NEP89 quenched the two films, and PET-MAD relaxed them, and then, with every mass set to 25 u, melted the middle of the stack at 5000 K, held it at 3200 K for 4.5 ps, cooled it to 1400 K in 9 ps and then to 100 K, and relaxed it. r²SCAN at 500 eV (PAW, Γ point, dipole correction) then relaxed it for up to 12 steps, towards 0.12 eV/Å. Atoms tagged 0 stayed where the potentials put them, and those tagged 2 moved as one body. The undoped stacks' and crystalline oxides' values were calculated beforehand in the DFT code, with the same PAW files. A threshold shift is the vacuum step of a blank, which is the same stack with a layer of HfO₂, less this stack's.", "check_against_measurements": "This method missed its check: for six elements, differences between mean shifts were 0.32 V off, where 0.25 was allowed and predicting no change gives 0.44. That supports a large change's direction, and not its size. The other quantities are unchecked. No measured shift was compared for Po.", "limits": "There is no silicon channel, gate metal or fixed charge, and the layer was put at the interface by hand. The potentials have no explicit long-range electrostatics. PET-MAD's energies favour large dipoles more than r²SCAN's do, so it probably exaggerates differences between layers. The slab's free faces can set its gap. The melt's height is fixed by an assumed volume for each oxide, which the added thickness mostly repeats.", "note": "This is one small glass. Its step scatters from glass to glass by 0.6 to 1.2 V, depending on the layer, so only the mean of many is a prediction. A state's shares are as the DFT code divides it among the atoms, and another division would give other shares.", "zero_of_the_shifts": "The blank only adds HfO₂ to HfO₂, which should shift nothing, yet its vacuum step lies 0.26 ± 0.05 V from that of the stack with no layer, for an unknown cause. So the zero of these shifts is unsure by about that much, and those from the blank were mostly more negative than the measured ones.", "threshold_shift_of_all_cells_V": {"mean": -0.785, "standard_error": 0.059, "cells": 126, "mean_from_the_stack_with_no_layer": -0.517}, "r2SCAN": {"vacuum_step_hafnia_less_silica_eV": -1.091, "slab_gap_eV": 2.615, "highest_filled_state_shares": {"O": 0.95, "Si": 0.0, "Hf": 0.05, "Po": 0.0}, "lowest_empty_state_shares": {"O": 0.47, "Si": 0.02, "Hf": 0.01, "Po": 0.49}, "threshold_shift_V": -0.198, "largest_force_left_eV_per_angstrom": 0.104, "dopants": {"Po": {"effective_coordination_number": 3.82, "oxygen_bond_angstrom": 2.086, "share_of_its_oxygens_on_Si": 0.39, "share_of_its_oxygens_on_Hf": 0.61}}, "Si_O_Si_bridges": 42, "oxygens_on_one_Si": 13, "O_O_bonds": 0}, "structure_from_the_learned_potentials": {"cell_angstrom": [10.5, 10.5, 30.0], "elements": "O O O Si O Si Si Si Si O O O Si O O Si O O Si O Si O O Si O Si O Si O Si O O O O O Si O O Si O Si O O O O O O Si O O O O O O O Si O Si Si Si Si O Si O O O O O Si O O O O Hf O Hf Hf O O O O O O O O O Hf Hf O O O Hf O Hf O O O O Hf O Hf O O O Hf O Hf Hf O O O O Hf Hf Hf O Hf Hf O Hf O O O Hf Hf Hf O O O Hf O Hf O O O O O O O O Hf O O O Po O O O O Po Po O Po O Po Po O O O O O Po O Po O O O O", "tags": "101001111001011111000011000010001111110101010010000100011110101101010100221221221222211121211122222122112111212212211112111122121221112121111222111111111111111111111111", "positions_angstrom": [[2.148, 4.856, 10.751], [8.64, 5.703, 7.742], [2.427, 9.862, 9.303], [5.654, 4.928, 6.932], [6.681, 10.021, 9.042], [6.08, 1.012, 9.393], [8.049, 5.225, 11.623], [1.712, 4.617, 12.395], [1.352, 4.671, 9.377], [6.353, 4.644, 8.379], [8.553, 8.902, 7.624], [8.096, 3.743, 12.286], [1.719, 0.686, 8.723], [9.507, 1.846, 11.004], [4.375, 6.828, 12.955], [7.181, 0.341, 13.797], [4.883, 0.697, 10.51], [1.035, 3.113, 12.106], [2.967, 1.622, 6.154], [2.766, 3.223, 5.843], [8.082, 9.222, 9.121], [2.188, 3.916, 8.212], [8.083, 7.84, 10.053], [0.404, 2.536, 10.755], [8.873, 7.211, 5.595], [7.969, 4.474, 8.589], [9.904, 9.843, 5.583], [2.728, 4.519, 6.797], [6.581, 5.824, 11.968], [0.227, 0.651, 6.124], [0.451, 7.987, 6.965], [4.494, 1.259, 5.661], [8.719, 5.596, 14.982], [9.238, 9.984, 9.982], [8.223, 4.794, 10.096], [2.356, 8.302, 9.587], [1.265, 0.217, 14.16], [2.46, 8.703, 12.985], [8.563, 2.838, 6.201], [1.422, 1.517, 10.048], [8.208, 5.837, 6.171], [7.062, 1.996, 10.28], [2.876, 1.287, 7.748], [0.217, 8.742, 15.592], [8.455, 3.114, 7.815], [5.592, 3.574, 6.067], [0.691, 4.69, 13.834], [9.53, 8.482, 6.411], [0.432, 0.506, 7.74], [6.58, 5.996, 6.124], [1.726, 0.815, 5.462], [0.827, 8.07, 10.191], [4.114, 5.325, 7.058], [0.811, 6.047, 8.751], [7.326, 1.817, 5.786], [3.027, 7.374, 12.281], [1.803, 6.348, 12.567], [4.919, 0.749, 12.146], [2.665, 9.968, 13.973], [1.43, 6.865, 7.499], [8.077, 2.286, 11.553], [1.761, 5.754, 6.348], [5.752, 6.107, 13.321], [0.094, 3.723, 9.691], [8.563, 4.352, 5.516], [9.377, 10.277, 17.331], [5.712, 1.647, 7.9], [3.348, 7.739, 10.726], [5.797, 2.002, 6.329], [8.352, 9.978, 14.511], [2.737, 7.598, 8.129], [9.898, 2.016, 5.82], [8.226, 3.06, 22.725], [9.7, 10.059, 24.109], [8.325, 4.288, 17.421], [9.702, 3.059, 24.109], [1.862, 8.308, 23.006], [7.919, 1.355, 12.831], [0.496, 4.807, 24.477], [2.976, 6.558, 22.722], [5.972, 8.072, 16.669], [5.697, 6.56, 22.528], [8.555, 1.31, 24.538], [3.303, 4.809, 24.536], [8.224, 6.562, 22.725], [0.273, 0.474, 19.492], [4.764, 3.158, 20.348], [8.17, 7.617, 19.298], [0.495, 8.309, 24.48], [6.37, 1.103, 15.03], [5.696, 10.059, 22.528], [8.831, 0.851, 19.197], [6.68, 4.839, 20.989], [10.236, 0.212, 15.493], [0.449, 3.058, 22.521], [5.744, 1.308, 24.485], [2.978, 3.059, 22.721], [8.555, 8.311, 24.538], [4.45, 3.058, 24.112], [7.42, 0.88, 20.69], [7.113, 1.31, 23.013], [3.302, 1.31, 24.535], [6.103, 3.341, 18.977], [7.508, 1.553, 17.683], [7.114, 4.81, 23.011], [2.033, 9.057, 17.88], [5.429, 6.634, 20.431], [5.791, 10.096, 20.205], [0.446, 10.058, 22.522], [7.033, 8.171, 20.892], [0.447, 6.559, 22.523], [8.556, 4.812, 24.537], [3.933, 8.606, 17.075], [7.111, 8.31, 23.015], [1.865, 4.807, 23.006], [1.389, 4.824, 20.863], [0.498, 6.634, 20.398], [2.822, 5.086, 18.253], [1.409, 6.485, 18.65], [4.446, 10.058, 24.112], [10.073, 8.205, 19.313], [2.786, 4.029, 16.422], [1.016, 1.538, 16.481], [7.848, 4.268, 19.405], [1.864, 1.309, 23.005], [9.7, 6.559, 24.109], [6.729, 6.263, 18.859], [5.744, 4.808, 24.482], [2.976, 3.193, 19.37], [4.447, 6.558, 24.112], [5.699, 3.058, 22.527], [0.331, 7.92, 17.367], [9.318, 2.8, 19.732], [6.58, 7.062, 14.325], [3.302, 8.309, 24.534], [4.651, 1.166, 20.391], [0.495, 1.31, 24.477], [1.926, 1.46, 20.987], [4.58, 8.413, 20.028], [9.145, 5.883, 19.984], [0.983, 3.001, 20.119], [2.974, 10.059, 22.722], [8.224, 10.06, 22.725], [5.743, 8.309, 24.487], [7.02, 9.943, 16.849], [6.028, 10.212, 12.793], [9.192, 2.127, 15.402], [5.572, 4.686, 14.221], [5.265, 2.321, 12.532], [10.432, 6.526, 14.325], [7.143, 6.324, 16.201], [0.864, 3.933, 18.273], [4.274, 3.091, 14.161], [3.209, 4.241, 12.994], [9.669, 8.384, 11.273], [0.776, 3.516, 16.261], [5.134, 10.107, 17.951], [7.478, 9.6, 18.889], [3.763, 6.661, 17.374], [0.649, 6.243, 16.227], [1.663, 8.315, 20.886], [2.085, 10.093, 19.845], [3.568, 0.529, 13.041], [7.512, 2.869, 16.112], [4.11, 5.282, 19.921], [9.243, 6.259, 12.022], [8.584, 7.495, 17.205], [3.441, 9.438, 15.315]]}, "structure_after_r2SCAN": {"cell_angstrom": [10.5, 10.5, 30.0], "elements": "O O O Si O Si Si Si Si O O O Si O O Si O O Si O Si O O Si O Si O Si O Si O O O O O Si O O Si O Si O O O O O O Si O O O O O O O Si O Si Si Si Si O Si O O O O O Si O O O O Hf O Hf Hf O O O O O O O O O Hf Hf O O O Hf O Hf O O O O Hf O Hf O O O Hf O Hf Hf O O O O Hf Hf Hf O Hf Hf O Hf O O O Hf Hf Hf O O O Hf O Hf O O O O O O O O Hf O O O Po O O O O Po Po O Po O Po Po O O O O O Po O Po O O O O", "tags": "101001111001011111000011000010001111110101010010000100011110101101010100221221221222211121211122222122112111212212211112111122121221112121111222111111111111111111111111", "positions_angstrom": [[2.144, 4.852, 10.754], [8.64, 5.703, 7.742], [2.414, 9.857, 9.311], [5.654, 4.928, 6.932], [6.681, 10.021, 9.042], [6.056, 1.003, 9.383], [8.025, 5.177, 11.626], [1.695, 4.591, 12.386], [1.357, 4.672, 9.372], [6.353, 4.644, 8.379], [8.553, 8.902, 7.624], [8.053, 3.694, 12.294], [1.719, 0.686, 8.723], [9.497, 1.85, 10.964], [4.352, 6.803, 12.95], [7.165, 0.281, 13.735], [4.85, 0.708, 10.494], [1.046, 3.077, 12.083], [2.967, 1.622, 6.154], [2.766, 3.223, 5.843], [8.082, 9.222, 9.121], [2.188, 3.916, 8.212], [8.092, 7.811, 10.026], [0.398, 2.531, 10.732], [8.873, 7.211, 5.595], [7.969, 4.474, 8.589], [9.904, 9.843, 5.583], [2.728, 4.519, 6.797], [6.559, 5.788, 11.953], [0.227, 0.651, 6.124], [0.451, 7.987, 6.965], [4.494, 1.259, 5.661], [8.635, 5.462, 14.928], [9.224, 9.973, 10.017], [8.229, 4.753, 10.104], [2.346, 8.296, 9.583], [1.268, 0.193, 14.148], [2.436, 8.68, 12.973], [8.563, 2.838, 6.201], [1.428, 1.517, 10.043], [8.208, 5.837, 6.171], [7.042, 1.978, 10.27], [2.876, 1.287, 7.748], [0.224, 8.67, 15.532], [8.455, 3.114, 7.815], [5.592, 3.574, 6.067], [0.628, 4.638, 13.777], [9.53, 8.482, 6.411], [0.432, 0.506, 7.74], [6.58, 5.996, 6.124], [1.726, 0.815, 5.462], [0.817, 8.063, 10.193], [4.114, 5.325, 7.058], [0.811, 6.047, 8.751], [7.326, 1.817, 5.786], [3.001, 7.35, 12.276], [1.779, 6.325, 12.576], [4.894, 0.754, 12.132], [2.667, 9.936, 13.965], [1.43, 6.865, 7.499], [8.065, 2.251, 11.527], [1.761, 5.754, 6.348], [5.75, 6.119, 13.303], [0.095, 3.731, 9.686], [8.563, 4.352, 5.516], [9.282, 10.225, 17.221], [5.712, 1.647, 7.9], [3.328, 7.72, 10.726], [5.797, 2.002, 6.329], [8.319, 9.892, 14.451], [2.737, 7.598, 8.129], [9.898, 2.016, 5.82], [8.126, 2.974, 22.615], [9.6, 9.973, 23.999], [8.254, 4.243, 17.322], [9.602, 2.973, 23.999], [1.762, 8.223, 22.896], [7.943, 1.274, 12.778], [0.396, 4.721, 24.367], [2.876, 6.473, 22.612], [5.932, 8.034, 16.631], [5.597, 6.475, 22.418], [8.455, 1.224, 24.428], [3.203, 4.723, 24.426], [8.124, 6.476, 22.616], [0.179, 0.366, 19.41], [4.708, 3.071, 20.25], [8.108, 7.555, 19.179], [0.395, 8.224, 24.37], [6.372, 1.039, 14.978], [5.596, 9.973, 22.418], [8.763, 0.785, 19.098], [6.584, 4.752, 20.867], [10.209, 0.132, 15.443], [0.349, 2.972, 22.411], [5.644, 1.223, 24.375], [2.878, 2.973, 22.611], [8.455, 8.225, 24.428], [4.35, 2.972, 24.002], [7.327, 0.828, 20.568], [7.013, 1.224, 22.903], [3.202, 1.224, 24.425], [6.032, 3.257, 18.858], [7.48, 1.515, 17.554], [7.014, 4.724, 22.902], [2.005, 8.977, 17.834], [5.365, 6.558, 20.322], [5.719, 10.03, 20.07], [0.346, 9.972, 22.412], [6.944, 8.084, 20.768], [0.347, 6.474, 22.413], [8.456, 4.726, 24.427], [3.924, 8.538, 17.067], [7.011, 8.225, 22.905], [1.765, 4.722, 22.896], [1.318, 4.734, 20.753], [0.424, 6.532, 20.311], [2.785, 5.005, 18.144], [1.388, 6.394, 18.581], [4.346, 9.973, 24.002], [10.022, 8.105, 19.196], [2.799, 3.901, 16.296], [0.971, 1.423, 16.516], [7.773, 4.196, 19.304], [1.764, 1.224, 22.895], [9.6, 6.474, 23.999], [6.677, 6.185, 18.743], [5.644, 4.722, 24.372], [2.918, 3.109, 19.259], [4.347, 6.472, 24.002], [5.599, 2.972, 22.417], [0.34, 7.806, 17.292], [9.26, 2.738, 19.598], [6.6, 7.086, 14.274], [3.202, 8.223, 24.424], [4.558, 1.079, 20.287], [0.395, 1.224, 24.367], [1.842, 1.368, 20.868], [4.517, 8.322, 19.783], [9.062, 5.811, 19.881], [0.92, 2.918, 20.014], [2.874, 9.974, 22.612], [8.124, 9.974, 22.615], [5.643, 8.223, 24.377], [6.976, 9.917, 16.75], [6.007, 10.187, 12.726], [9.21, 2.087, 15.31], [5.557, 4.718, 14.241], [5.249, 2.316, 12.549], [10.32, 6.416, 14.293], [7.068, 6.281, 16.148], [0.821, 3.861, 18.15], [4.285, 3.115, 14.168], [3.172, 4.2, 13.031], [9.649, 8.346, 11.238], [0.786, 3.383, 16.18], [5.107, 10.118, 17.868], [7.436, 9.538, 18.788], [3.714, 6.574, 17.244], [0.591, 6.121, 16.165], [1.59, 8.214, 20.784], [1.981, 9.996, 19.792], [3.571, 0.506, 13.055], [7.534, 2.828, 16.002], [4.054, 5.204, 19.797], [9.212, 6.218, 12.034], [8.526, 7.439, 17.083], [3.436, 9.394, 15.304]]}, "run_times": ["melt and quench of 2 cells with the learned potential PET-MAD, 64 runs (168 atoms): 2,073 to 5,626 s each on 4 vCPUs (AMD EPYC, Intel Xeon).", "r²SCAN relaxation, 128 runs (168 atoms): 518 to 2,267 s each on 16 vCPUs (AMD EPYC, Intel Xeon).", "HSE06 single point, 4 runs (168 atoms): 678 to 897 s each on 16 vCPUs (AMD EPYC)."]}